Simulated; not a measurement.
{"formula": "CuS2", "space_group": "Pa-3", "property": "relaxed structure and formation energy", "method": {"name": "r²SCAN+rVV10", "program": "dft", "known_error": "On layered crystals in our tests, it missed measured formation enthalpies by 0.08 eV per atom and volumes by 1.9% on average. Its competing phases and elements may have used any of our builds. Put on one zero, their energies agreed within 0.13 meV per atom in nine of ten, but about one magnetic run in fifty ended in another state."}, "notes": ["The hull is built from a list of measured and predicted phases of these elements, in the same method. Most of those were relaxed by a learned potential and then loosely by DFT, which in a few left the potential's cell as it was.", "In our tests the cohesive energies of 22 transition metals missed by 0.4 eV per atom on average, and a compound carries its elements' errors in proportion.", "The states at the Fermi level are averaged over about 0.1 eV.", "The measured crystal that matches it was made under high pressure, and may be only metastable at normal pressure.", "The formation energy is relative to fcc Cu and orthorhombic S₈."], "values": {"formation_energy_eV_per_atom": -0.214, "energy_above_hull_meV_per_atom": 0, "cohesive_energy_eV_per_atom": 3.64, "band_gap_eV": 0.0, "states_at_fermi_level_per_eV_per_atom": 0.48, "unenhanced_sommerfeld_coefficient_mJ_per_K2_per_mol_of_atoms": 1.13, "density_g_per_cm3": 4.44, "volume_Å3_per_atom": 15.9, "magnetic_order": "none", "dimensions_of_bonding": 3, "is_polar": false, "nearest_neighbours_Å": {"S–S": 2.02, "Cu–S": 2.44}, "neighbours": {"Cu": "6 S at 2.44 Å [CuS₆ octahedron, angles 87 to 93°]", "S": "1 S at 2.02 Å and 3 Cu at 2.44 Å"}, "lowest_mixture_of_other_formulas": [{"formula": "CuS", "space_group": "R-3m", "share_of_atoms": 0.667, "formation_energy_eV_per_atom": -0.291, "structure_is_from": "our own calculations"}, {"formula": "S", "share_of_atoms": 0.333}], "energy_above_that_mixture_meV_per_atom": -20}, "measured": ["Measured at an unlisted temperature: a = 5.789 Å (American Mineralogist 64, 1265, 1979; COD 9000742). That crystal was made under high pressure. The relaxed volume is 1.6% smaller. In the measured cell, the relaxed fractional coordinates put every atom within 0.01 Å of its measured place.", "The measured bulk modulus is 99 GPa, with its pressure derivative fixed at 4, by x-ray diffraction under pressure, on a powder (Jiang et al., Chinese Journal of High Pressure Physics, 2020).", "The measured highest Raman-active phonon that isn't an LO mode is 512 cm⁻¹, at room temperature, by Raman scattering (Jiang et al., Chinese Journal of High Pressure Physics, 2020).", "The measured superconducting critical temperature is 1.5 K, by resistivity and heat capacity, on a single crystal (Kakihana et al., Journal of the Physical Society of Japan, 2019).", "Measured: band gap 0 eV (pyrite, a metal, no gap).", "Measured: density 4.24 g/cm³ (pyrite type).", "Measured: volume 16.17 Å³/atom (diffraction)."], "structure": {"cell": {"a": 5.757}, "sites": [["Cu", "4a", 0, 0, 0], ["S", "8c", 0.3985, 0.3985, 0.3985]], "relaxed_in": "r²SCAN+rVV10", "before_relaxation": {"source": "a calculated one from the Materials Project", "space_group": "Pbca", "cell": {"a": 5.563, "b": 5.664, "c": 7.031}, "sites": [["Cu", "4a", 0, 0, 0], ["S", "8c", 0.1105, 0.1124, 0.4265]]}}, "notes_on_the_results": {"notes": ["DFT reaches this structure both by itself and after a learned potential has taken the relaxation's first steps. No distortion of lower symmetry was looked for, except any that an order of spins or orbitals brings, so the crystal may be unstable against one.", "The crystal's relaxation began in space group Pbca with 12 atoms in the primitive cell, and ended within 0.03 Å of the higher symmetry of space group Pa-3.", "Through its 6 S, Cu shares corners with 12 Cu (Cu–S–Cu 113°).", "The crystal's strongest bonds, judged by their lengths, formed layers before its relaxation, and now form a three-dimensional network. A bond that joins them, Cu–S, has shortened from 3.13 to 2.44 Å.", "The CuS in the mixture lies 8 meV per atom below a measured form, which is in space group P6_3/mmc (COD 9009723).", "Another structure of this formula, one from the Materials Project in space group Pnnm, is level with the crystal, and its volume is about 2% larger.", "The relaxed crystal is itself among the listed phases, one from the Materials Project, and the Materials Project or the COD lists a sample in its space group.", "No lower state came from starting with parallel or opposed spins."]}, "run_times": {"relaxation_and_ground_state": ["The learned potential PET-MAD, first guess at the structure, which DFT may not use (12 atoms): 11 s on 4 vCPUs (AMD EPYC).", "r²SCAN+rVV10 single point, 5 runs (12 atoms): from 12 s (200 k-points, light settings) to 17 s (48 k-points, spin-polarised) on 4 vCPUs (Intel Xeon), summing to 74 s.", "r²SCAN+rVV10 single point, 7 runs (spin-polarised, light settings): from 8 s (12 atoms, 200 k-points) to 27 s (24 atoms, 100 k-points) on 16 vCPUs, summing to 1.9 min.", "r²SCAN+rVV10 relaxation, 5 runs (12 atoms): from 7 s (96 k-points, 4 steps) to 19 s (200 k-points, 7 steps) on 16 vCPUs (Intel Xeon), summing to 71 s.", "r²SCAN+rVV10 single point with band energies (12 atoms, 250 k-points, bands at 69 k-points): 15 s on 16 vCPUs (Intel Xeon).", "Together these used 58 vCPU-minutes."]}}